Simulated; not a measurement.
{"material": "amorphous Zr₀.₇La₀.₃O₁.₈₅ on Si", "family": "amorphous insulators on silicon, germanium and other cubic channels", "design": {"channel": "Si", "host": "Zr", "guest": "La", "share": 0.3, "nitrogen": 0}, "what": "one cell of amorphous Zr₀.₇La₀.₃O₁.₈₅", "formula": "La10Zr24O63", "method": "Quenched from the melt with the learned potential PET-MAD, which also gave the vibrations, and relaxed with its cell in r²SCAN (our DFT code). The gap with vibrations is from one snapshot, so its difference from the gap at rest is noisy. A gap is at Γ. It passes over one filled level for every 20 anions, and up to as many empty ones that are spread over fewer than ten atoms. The optical permittivity is from r²SCAN in VASP.", "check_against_measurements": {"summary": "This method failed its check, against internal photoemission from one group on 12 channels and photoemission from seven groups on silicon. Between channels, a change in the insulator's conduction edge over the channel's valence edge was 0.68 eV off (root mean square), where 0.5 was allowed and predicting no change gives 0.70. A change of insulator was 0.69 eV off for electrons, against 0.64, and 0.87 for holes, against 0.92. Without silica, both were about twice as far off as predicting no change. Against internal photoemission, the conduction edges of insulators other than silica lay 0.5 eV too low on silicon, on average, and 0.5 eV too high on germanium. Barriers for holes were 0.7 eV too high on average, and Al₂O₃'s and HfO₂'s on silicon 0.9 to 2.3 eV too high. Nine of the alloy channels weren't compared, SiGe among them. The channel's gap, which the barrier for electrons subtracts, is unchecked, as are the density, the permittivity and the bonds.", "properties": {}}, "caveats": ["By our own rule, a cell is partly crystallised if its cations' strongest Bragg peak is over half a perfect crystal's. Glassy ones have 0.15 to 0.4 of it, and some lie between.", "The hybrid's gaps of these glasses can miss those of real films by about 2 eV either way. Silica's is 9.9 eV against a measured 8.9 (Afanas'ev and Stesmans, 2000)."], "quench_ps": 13.8, "partly_crystallised": false, "density_g_cm3": 5.472, "optical_permittivity_zz": 4.357, "gap_ev": {"r2scan": 4.337, "hse06": 5.405, "dielectric_dependent_pbe0": 5.975, "dielectric_dependent_pbe0_with_vibrations": 5.365}, "cations": {"La": {"anions_around": 7.3, "median_bond_angstrom": 2.508}, "Zr": {"anions_around": 6.208, "median_bond_angstrom": 2.112}}, "largest_force_left_ev_angstrom": 0.04, "structure_from_learned_potential": {"lattice_angstrom": [[11.202, 0.0, 0.0], [0.0, 11.202, 0.0], [0.0, 0.0, 11.202]], "sites_fractional": [["O", 0.7281, 0.8468, 0.1855], ["O", 0.4219, 0.46, 0.9608], ["O", 0.1244, 0.6433, 0.7912], ["O", 0.1107, 0.5486, 0.2849], ["La", 0.1349, 0.307, 0.0549], ["O", 0.3359, 0.7189, 0.9123], ["O", 0.938, 0.6149, 0.4637], ["La", 0.6279, 0.3556, 0.3757], ["Zr", 0.9374, 0.4791, 0.3317], ["O", 0.6105, 0.1823, 0.5094], ["O", 0.9236, 0.3169, 0.9605], ["La", 0.1, 0.9965, 0.0862], ["O", 0.2324, 0.8164, 0.4239], ["O", 0.8661, 0.3308, 0.7378], ["O", 0.457, 0.7307, 0.525], ["La", 0.3927, 0.157, 0.5639], ["O", 0.3043, 0.0384, 0.3702], ["O", 0.7818, 0.0344, 0.3526], ["Zr", 0.1333, 0.9728, 0.455], ["Zr", 0.6634, 0.0077, 0.179], ["O", 0.2881, 0.8089, 0.6933], ["O", 0.0487, 0.4546, 0.6332], ["Zr", 0.5022, 0.3581, 0.0862], ["O", 0.4558, 0.2236, 0.9565], ["Zr", 0.4071, 0.8484, 0.3925], ["Zr", 0.9726, 0.3088, 0.5803], ["Zr", 0.2582, 0.5482, 0.9069], ["O", 0.9199, 0.4638, 0.1533], ["La", 0.7341, 0.6214, 0.1402], ["O", 0.7569, 0.543, 0.343], ["O", 0.2758, 0.1104, 0.1034], ["O", 0.2737, 0.6058, 0.1038], ["O", 0.248, 0.976, 0.9031], ["La", 0.9419, 0.5077, 0.8263], ["Zr", 0.4062, 0.0422, 0.9716], ["Zr", 0.4179, 0.7289, 0.0793], ["Zr", 0.4455, 0.5531, 0.6094], ["O", 0.0893, 0.5183, 0.9887], ["Zr", 0.3692, 0.1712, 0.2574], ["O", 0.8133, 0.3005, 0.2948], ["O", 0.0161, 0.1725, 0.7059], ["Zr", 0.1583, 0.0777, 0.7689], ["Zr", 0.6527, 0.014, 0.4835], ["Zr", 0.6681, 0.6537, 0.8442], ["Zr", 0.762, 0.6122, 0.5223], ["O", 0.5358, 0.1978, 0.198], ["O", 0.9301, 0.6963, 0.1984], ["O", 0.673, 0.4756, 0.7902], ["O", 0.3107, 0.1791, 0.7609], ["O", 0.7406, 0.7873, 0.4947], ["O", 0.6681, 0.8315, 0.7958], ["O", 0.8413, 0.008, 0.8626], ["O", 0.5957, 0.018, 0.0053], ["O", 0.4914, 0.3348, 0.6702], ["O", 0.68, 0.3922, 0.0684], ["Zr", 0.662, 0.0147, 0.8341], ["La", 0.3241, 0.5071, 0.2983], ["O", 0.2122, 0.0464, 0.5977], ["O", 0.3925, 0.2846, 0.3972], ["Zr", 0.9308, 0.1535, 0.3257], ["O", 0.0135, 0.8529, 0.5221], ["O", 0.3223, 0.3315, 0.1697], ["O", 0.0307, 0.9815, 0.2924], ["O", 0.0075, 0.1231, 0.4806], ["O", 0.8162, 0.648, 0.6956], ["O", 0.0124, 0.3343, 0.4018], ["O", 0.5758, 0.6767, 0.0076], ["O", 0.7272, 0.0019, 0.6431], ["O", 0.4038, 0.9023, 0.0864], ["O", 0.6061, 0.5038, 0.5386], ["O", 0.7988, 0.3728, 0.5347], ["O", 0.1115, 0.7889, 0.0261], ["O", 0.5454, 0.9729, 0.3238], ["O", 0.303, 0.5431, 0.5019], ["O", 0.5158, 0.6655, 0.7344], ["O", 0.427, 0.7229, 0.2645], ["La", 0.8837, 0.8295, 0.3425], ["Zr", 0.8986, 0.1802, 0.8436], ["O", 0.2186, 0.365, 0.8801], ["O", 0.018, 0.1948, 0.1765], ["O", 0.8144, 0.6291, 0.9468], ["Zr", 0.6839, 0.3396, 0.6838], ["O", 0.0638, 0.9158, 0.77], ["Zr", 0.8246, 0.3027, 0.1107], ["Zr", 0.1839, 0.8067, 0.8477], ["Zr", 0.078, 0.6326, 0.1241], ["La", 0.8725, 0.8627, 0.6893], ["O", 0.7937, 0.1247, 0.1264], ["O", 0.476, 0.9869, 0.8013], ["O", 0.338, 0.5023, 0.7453], ["O", 0.4837, 0.9557, 0.5489], ["La", 0.134, 0.6503, 0.5615], ["O", 0.5193, 0.4693, 0.2295], ["O", 0.0644, 0.1314, 0.9287], ["Zr", 0.4599, 0.833, 0.6895], ["Zr", 0.3876, 0.3309, 0.8213], ["O", 0.6984, 0.1937, 0.801]]}, "structure_after_r2scan": {"lattice_angstrom": [[11.155, -0.13, -0.111], [-0.13, 10.805, 0.094], [-0.111, 0.094, 11.551]], "sites_fractional": [["O", 0.7144, 0.8437, 0.1984], ["O", 0.4248, 0.4638, 0.9557], ["O", 0.1236, 0.641, 0.7935], ["O", 0.1084, 0.5469, 0.2788], ["La", 0.1484, 0.2942, 0.0549], ["O", 0.3375, 0.7161, 0.9211], ["O", 0.9444, 0.6168, 0.4559], ["La", 0.6282, 0.3664, 0.3646], ["Zr", 0.9373, 0.4799, 0.332], ["O", 0.6205, 0.1991, 0.5197], ["O", 0.9116, 0.3167, 0.9557], ["La", 0.0864, 0.9804, 0.0887], ["O", 0.2273, 0.8149, 0.4359], ["O", 0.8613, 0.3242, 0.7259], ["O", 0.4554, 0.7295, 0.5284], ["La", 0.3914, 0.1623, 0.5598], ["O", 0.3001, 0.0401, 0.3828], ["O", 0.7756, 0.0389, 0.3571], ["Zr", 0.1291, 0.978, 0.4618], ["Zr", 0.6527, 0.0111, 0.1833], ["O", 0.2909, 0.8095, 0.6987], ["O", 0.0564, 0.4508, 0.6342], ["Zr", 0.4998, 0.3625, 0.0867], ["O", 0.4494, 0.221, 0.9624], ["Zr", 0.3997, 0.8466, 0.3978], ["Zr", 0.9725, 0.3066, 0.5788], ["Zr", 0.2524, 0.5415, 0.9021], ["O", 0.9186, 0.4822, 0.1514], ["La", 0.7434, 0.6317, 0.1329], ["O", 0.7591, 0.5594, 0.3367], ["O", 0.2729, 0.0893, 0.1186], ["O", 0.2684, 0.5904, 0.1017], ["O", 0.2497, 0.9811, 0.9063], ["La", 0.9347, 0.5082, 0.822], ["Zr", 0.4124, 0.0334, 0.9755], ["Zr", 0.4195, 0.7113, 0.0858], ["Zr", 0.4423, 0.5408, 0.6087], ["O", 0.0861, 0.5066, 0.9822], ["Zr", 0.3792, 0.155, 0.2598], ["O", 0.8161, 0.3124, 0.2924], ["O", 0.0188, 0.1751, 0.71], ["Zr", 0.1626, 0.0852, 0.7714], ["Zr", 0.6567, 0.0203, 0.4912], ["Zr", 0.6564, 0.6458, 0.8487], ["Zr", 0.7675, 0.6082, 0.521], ["O", 0.5429, 0.1974, 0.1932], ["O", 0.9443, 0.7287, 0.1826], ["O", 0.6764, 0.4721, 0.7818], ["O", 0.3239, 0.1755, 0.7543], ["O", 0.7427, 0.7926, 0.4979], ["O", 0.6627, 0.8253, 0.7857], ["O", 0.8403, 0.0029, 0.8671], ["O", 0.606, 0.0226, 0.0048], ["O", 0.4864, 0.3452, 0.666], ["O", 0.6806, 0.3956, 0.0761], ["Zr", 0.661, 0.012, 0.8377], ["La", 0.3179, 0.5001, 0.3018], ["O", 0.205, 0.0569, 0.6005], ["O", 0.4072, 0.2849, 0.3874], ["Zr", 0.9303, 0.1582, 0.3264], ["O", 0.0116, 0.8523, 0.5265], ["O", 0.3286, 0.3215, 0.1705], ["O", 0.0297, 0.9905, 0.2964], ["O", 0.9951, 0.1207, 0.4858], ["O", 0.8349, 0.6449, 0.6821], ["O", 0.016, 0.3333, 0.4041], ["O", 0.5771, 0.6721, 0.0059], ["O", 0.733, 0.0107, 0.6439], ["O", 0.427, 0.8934, 0.0906], ["O", 0.6059, 0.5018, 0.532], ["O", 0.8063, 0.392, 0.5279], ["O", 0.1167, 0.784, 0.0186], ["O", 0.5287, 0.991, 0.326], ["O", 0.3009, 0.5323, 0.5012], ["O", 0.5091, 0.6551, 0.734], ["O", 0.404, 0.7234, 0.2695], ["La", 0.881, 0.8279, 0.3447], ["Zr", 0.9, 0.1783, 0.8417], ["O", 0.2233, 0.3495, 0.8796], ["O", 0.0095, 0.2151, 0.1775], ["O", 0.8137, 0.6355, 0.9363], ["Zr", 0.6825, 0.3359, 0.6681], ["O", 0.0682, 0.9168, 0.7689], ["Zr", 0.8303, 0.3055, 0.1101], ["Zr", 0.1893, 0.8082, 0.8491], ["Zr", 0.0732, 0.6223, 0.1185], ["La", 0.8745, 0.8627, 0.6868], ["O", 0.7942, 0.123, 0.1395], ["O", 0.4756, 0.9764, 0.8119], ["O", 0.3285, 0.4986, 0.7431], ["O", 0.4883, 0.9623, 0.5533], ["La", 0.1373, 0.65, 0.5698], ["O", 0.5128, 0.4894, 0.216], ["O", 0.062, 0.1272, 0.9306], ["Zr", 0.4647, 0.8303, 0.6898], ["Zr", 0.3938, 0.3308, 0.8206], ["O", 0.687, 0.1933, 0.7956]]}, "run_times": ["r²SCAN and HSE06 on the channel's crystal in our DFT code (8 atoms): 26 s on 16 vCPUs (Intel Xeon).", "melt, quench and vibrations of the glass with PET-MAD, 6 runs (97 atoms): 1,274 to 2,112 s each on 4 vCPUs (AMD EPYC, Intel Xeon).", "r²SCAN relaxation of the glass in our DFT code, 6 runs (97 atoms): 145 to 419 s each on 16 vCPUs (AMD EPYC).", "levels of the glass in our DFT code, once with HSE06 and twice with dielectric-dependent PBE0, 6 runs (97 atoms): 240 to 477 s each on 16 vCPUs (AMD EPYC, Intel Xeon).", "melt and quench of the insulator on the channel with PET-MAD, 10 runs (218 atoms): 539 to 1,096 s each on 16 vCPUs (AMD EPYC, Intel Xeon).", "r²SCAN relaxation of the stack in our DFT code, 10 runs (218 atoms): 180 to 417 s each on 16 vCPUs (AMD EPYC, Intel Xeon)."]}